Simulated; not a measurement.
{"formula": "Sr3CaO4", "space_group": "Pm-3m", "property": "large polarons", "method": {"name": "r²SCAN, by Fröhlich's model and Feynman's solution of it, from the band masses, the Born charges and the vibrations at Γ", "program": "dft", "known_error": "In our tests on six simple semiconductors and halides, the electrons' coupling lay within 20% of the value that follows from measurements in five (listed by Devreese, arXiv:cond-mat/0004497) and was half of it in CuCl (whose measured phonon we took from memory), and holes, edges of d or f bands and compounds of Pb, Bi or Po weren't tested."}, "notes": ["Masses are in electron masses, at the polar phonons' energy from each band edge, and α is the Fröhlich coupling. The model leaves out short-range forces, which can trap a carrier whatever its α.", "The remaining notes are on the crystal's structure and ground state.", "The gap in r²SCAN is typically 20 to 30% too narrow, by our tests."], "caution": "Some of these results are doubtful; see the notes after them.", "values": {"electron_frohlich_coupling": 3.27, "electron_polaron_binding_meV": 173, "electron_polaron_mass_m_e": 1.1, "hole_frohlich_coupling": 5.33, "hole_polaron_binding_meV": 293, "hole_polaron_mass_m_e": null, "mean_longitudinal_polar_phonon_meV": 51}, "structure": {"cell": {"a": 5.082}, "sites": [["Sr", "3c", 0, 0.5, 0.5], ["Ca", "1a", 0, 0, 0], ["O", "1b", 0.5, 0.5, 0.5], ["O", "3d", 0.5, 0, 0]], "relaxed_in": "r²SCAN", "starting_structure": "a calculated one from the Materials Project"}, "ground_state": {"method": "r²SCAN", "program": "dft", "energy_above_hull_meV_per_atom": 37, "magnetic_order": "none"}, "notes_on_the_results": {"notes": ["ε∞ is 3.53 and ε₀ is 39.4, and 1/ε∞ − 1/ε₀, as a mean over directions, is 0.258. The longitudinal polar modes that screen most lie between 20 and 61 meV. One mean stands for them only roughly.", "Electrons, at Γ: the conductivity mass is 0.56, and α uses ⟨√m⟩² = 0.57, over 3 bands. Summed over the polar modes, α is 3.27, and with a mean phonon of 51 meV the length √(ħ/2mω) is 11.5 Å. The polaron is bound by 173 meV, and its mass is 1.1. The bands' mixing, which is left out, would make the polaron heavier.", "Holes, at Γ: the conductivity mass is 1.4, and α uses ⟨√m⟩² = 1.5, over 3 bands. Summed over the polar modes, α is 5.33, and with a mean phonon of 51 meV the length √(ħ/2mω) is 7.0 Å. The polaron is bound by 293 meV, and its mass is 8.5. With the band's anisotropy, the coupling is taken to add to the polaron's mass as α = 5.83 would in a round band. The bands' mixing, which is left out, would make the polaron heavier. By direction and band, the masses run from about 0.38 to 5.1 or more, so one mass stands for them only roughly. The polaron's mass counts as no value, since at so strong a coupling it rises steeply with any error in α, and the carrier may trap itself.", "The remaining notes are on the crystal's structure and ground state.", "Another structure of this formula, one from Alexandria in space group Cmmm, lies 11 meV per atom below the crystal."]}, "run_times": {"this_property": ["r²SCAN DFPT Γ-point phonons, permittivity and Born charges with their ground state (8 atoms, 5×5×5 k-mesh, further k-points of its own for the field's response): 19 s on 4 vCPUs (AMD EPYC 9R45).", "r²SCAN single point with band energies (8 atoms, 5×5×5 k-mesh, bands at 49 k-points): 12 s on 4 vCPUs (Intel Xeon).", "Together these used 2.1 vCPU-minutes."]}}